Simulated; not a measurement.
{"formula": "Ga8As7N", "space_group": "F-43m", "property": "Seebeck coefficient against doping and temperature", "of": {"carriers": "holes"}, "method": {"name": "Boltzmann equation at a constant relaxation time, on r²SCAN's bands with spin–orbit coupling", "program": "The DFT code and BoltzTraP2 26.3.1", "known_error": "In our tests on six undoped semimetals at 300 K, it had the wrong sign in four, and missed the measured coefficients by 9 to 177 μV/K. In later tests with the DFT code on ScAs and WSi₂, whose bands overlap by over 1 eV, it had the right signs, and missed their small coefficients by up to 7 μV/K. Our only test on a doped crystal whose bands overlap by over 0.1 eV in r²SCAN was Cu₃SbSe₄, which is really a semiconductor, and there it missed measured coefficients by up to 340 μV/K."}, "notes": ["BoltzTraP2 interpolated the bands from 146 k-points that symmetry leaves distinct, and misses further points near the edges by about 1 meV.", "Each mass is that of one parabolic band with as many holes and the same conductivity or Seebeck coefficient. Those are of the holes alone, and count the undoped crystal's own among them.", "While one sign of carrier conducts, the coefficient depends on how the relaxation time changes with energy, and not on its length. The second set of values has scattering in proportion to the density of states, which in doped crystals missed measurements by more, nearly always falling short, and sometimes had the wrong sign. Among undoped semimetals it had the measured sign in CoSi, NbP, NbAs, TaAs and ScAs, but on r²SCAN's bands not in Fe₂VAl.", "Doping only moves the Fermi level in the static crystal's bands, which is crude at 10²¹ per cm³. Phonon drag and polarons are left out, and whether the crystal can be so doped or so heated isn't calculated."], "caution": "Some of these results are doubtful; see the notes after them.", "structure": {"cell": {"a": 11.057}, "sites": [["Ga", "16e", 0.1259, 0.1259, 0.1259], ["Ga", "16e", 0.6107, 0.6107, 0.6107], ["As", "4a", 0, 0, 0], ["As", "24g", 0.501, 0.25, 0.25], ["N", "4b", 0.5, 0.5, 0.5]], "relaxed_in": "r²SCAN", "starting_structure": "an ordered model of a disordered alloy, made by putting other elements into a structure from the Materials Project or the Crystallography Open Database and relaxing it with the learned potential PET-OMat"}, "values": {"net_doping_per_cm3": [1e+18, 1e+19, 1e+20, 1e+21], "seebeck_coefficient_microvolt_per_K": {"300 K": [-37, -29, 51, 47], "600 K": [-9, -5, 40, 82], "900 K": [7, 10, 42, 103]}, "seebeck_coefficient_with_scattering_by_density_of_states_microvolt_per_K": {"300 K": [-61, -56, 2, 18], "600 K": [-90, -88, -56, 33], "900 K": [-90, -89, -78, 32]}, "conductivity_over_relaxation_time_1e18_per_ohm_m_s": {"300 K": [7.6, 7.4, 8.0, 46], "600 K": [12, 12, 13, 46], "900 K": [17, 17, 18, 45]}, "undoped_seebeck_coefficient_microvolt_per_K": {"300 K": -38, "600 K": -9, "900 K": 6}, "undoped_seebeck_coefficient_with_scattering_by_density_of_states_microvolt_per_K": {"300 K": -62, "600 K": -91, "900 K": -90}, "undoped_conductivity_over_relaxation_time_1e18_per_ohm_m_s": {"300 K": 7.6, "600 K": 12, "900 K": 17}, "undoped_carriers_of_each_sign_per_cm3": {"300 K": 4.6e+19, "600 K": 9.2e+19, "900 K": 1.4e+20}, "fermi_level_below_the_valence_band_top_eV": {"300 K": [0.12, 0.12, 0.16, 0.37], "600 K": [0.11, 0.11, 0.15, 0.36], "900 K": [0.09, 0.1, 0.13, 0.34]}, "conductivity_mass_in_electron_masses": {"300 K": [0.41, 0.41, 0.48, 0.61], "600 K": [0.51, 0.52, 0.54, 0.62], "900 K": [0.56, 0.57, 0.58, 0.64]}, "seebeck_mass_in_electron_masses": {"300 K": [0.79, 0.82, 1.0, 1.6], "600 K": [1.0, 1.0, 1.1, 1.4], "900 K": [1.2, 1.2, 1.2, 1.4]}, "highest_power_factor_over_relaxation_time_1e10_W_per_m_K2_s": {"300 K": 10, "600 K": 30, "900 K": 48}, "doping_at_that_power_factor_per_cm3": {"300 K": 1e+21, "600 K": 1e+21, "900 K": 1e+21}, "seebeck_coefficient_at_that_power_factor_microvolt_per_K": {"300 K": 47, "600 K": 82, "900 K": 103}, "overlap_of_these_bands_eV": 0.14}, "ground_state": {"method": "r²SCAN", "program": "dft", "energy_above_hull_meV_per_atom": 135, "magnetic_order": "none"}, "notes_on_the_results": {"notes": ["The undoped crystal's own electrons and holes change the coefficient by 10 μV/K or more up to 10²⁰ per cm³ at 300 K, up to 10²⁰ at 600 K and up to 10²⁰ at 900 K, and the second set's often at heavier doping and lower temperature too. Those values, of which some even have their sign reversed, hang on the overlap, and on giving electrons and holes the same relaxation time. r²SCAN can close a real gap. HSE06 gives these bands no gap.", "The bands have an overlap of 0.14 eV, against an overlap of 0.11 eV without spin–orbit coupling. A narrow gap or an overlap can change much with the method, and these results with it.", "Within 0.3 eV of their top, the valence bands have maxima at Γ (one valley), at a point near k = (0.18, 0.18, 0.18) (one valley, with one spin, 0.14 eV lower) and at a point near k = (0.18, 0.18, 0.18) (8 valleys, with one spin, 0.14 eV lower). Here k is in the reciprocal axes of the conventional cell. Valleys with a barrier of under 15 meV between them count as one. Where the coupling parts the spins, a valley that is named for a point may lie beside it.", "If the real crystal has a gap, even HSE06 may leave it too narrow or closed, since the structure was relaxed without one, which can move the bonds that set it.", "The undoped values hang on the overlap, and the coefficient above all on the assumption that electrons and holes have the same relaxation time. At 900 K the two sets disagree even in its sign, so the bands alone don't settle it.", "The highest power factor is sought among the dopings of 10¹⁷ to 10²¹ per cm³ that give the coefficient the carriers' own sign, and leave the Fermi level within 0.5 eV of the overlap. At 300, 600 and 900 K it is still rising at one of those limits. At 300 and 600 K its coefficient is under 100 μV/K in size, so the carriers' own conduction of heat would leave a poor thermoelectric.", "The remaining notes are on the crystal's structure and ground state.", "The ground state's bands, in r²SCAN, touch or overlap only slightly, and that functional can close a real gap."]}, "run_times": {"this_property": ["r²SCAN+SOC single point with band energies, 4 runs (16 atoms, 6×6×6 k-mesh): from 32 s (bands at 10 k-points) to 77 s (bands at 71 k-points) on 16 vCPUs (AMD EPYC), summing to 3.9 min.", "BoltzTraP2, band interpolation and Boltzmann transport (16 atoms, 16 bands, 146 irreducible k-points): 7 s on 4 vCPUs (AMD EPYC).", "BoltzTraP2, band interpolation and search for valleys (16 atoms, 16 bands, 146 irreducible k-points): 6 s on 4 vCPUs (AMD EPYC).", "Together these used 64 vCPU-minutes."]}}